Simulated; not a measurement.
{"material": "A free film of polar orthorhombic (Pca2₁) HfO2 with (111) faces, 6 layers of cations thick, at its crystal's own lattice, with 1 × (OH⁻ added on the polarisation's positive face and H⁺ added on its negative one) in the cell, doped with 1 × (1 Ti for Hf) in the cell", "series": ["A free film of HfO2, 6 layers of cations thick, with 4 in each, at its crystal's own lattice, doped with 1 × (1 Ti for Hf) in the cell. What changes is the phase and its face.", "A free film of polar orthorhombic (Pca2₁) HfO2 with (111) faces, 6 layers of cations thick, at its crystal's own lattice, with 1 × (OH⁻ added on the polarisation's positive face and H⁺ added on its negative one) in the cell, doped with 1 × (a dopant's neutral group) in the cell. What changes is the dopant.", "A free film of a compound in the phase polar orthorhombic (Pca2₁) with (111) faces, 6 layers of cations thick, at its crystal's own lattice, with 1 × (OH⁻ added on the polarisation's positive face and H⁺ added on its negative one) in the cell, doped with 1 × (1 Ti for the host's cation) in the cell. What changes is the compound."], "method": "Plane-wave PAW DFT in VASP 6.6.1, with static nuclei and a 600 eV cutoff, on a neutral periodic film of Hf23TiO49H2 with 14 Å of vacuum and a dipole correction. It was cut from the crystal's r²SCAN+rVV10 structure (indexed on a cell of 5.225, 5.015 and 5.038 Å at 90.0°, 90.0° and 90.0°), with a face of 7.108 × 7.242 Å at 60.8°. Energies are on a 1×2 k-mesh that is shifted off Γ. Levels are on a 2×2 one with Γ, which can miss a band's edge, and so are HSE06's energies, as differences from r²SCAN+rVV10's. One-shot HSE06 is HSE06's energy and levels on r²SCAN+rVV10's orbitals, without self-consistency. There is no vibrational energy, substrate or electrode. The cell has 24 cation sites, 4 in each layer, so the dopants aren't dilute. At each depth the learned potential PET-MAD, with an electrostatic term of ours, searched their sites and surroundings, from the undoped film's r²SCAN+rVV10 structure. The dopants stay in the named layers of cations, or for an anion beside them, and anything that only balances their charge may lie about a layer further. The middle is only 2 layers under a face's, so it isn't the bulk. It is both central layers, which dopants may share, so the sign of the vacuum's step there can depend on which the search took. The faces' water and hydroxyls start as in the undoped film. Their protons may move, and their O may be replaced or taken, but they weren't otherwise searched again. A vacancy is the undoped film's site that ends empty, so one at an adsorbed water's or hydroxyl's place means that this has filled the vacancy in the lattice. r²SCAN+rVV10 relaxed the lowest few, with every atom free and steps from PET-MAD, and the other functionals' values are single points on the lowest that keeps the phase, or failing that the lowest. For the solution energy the undoped film takes up 1 cation of rutile TiO2 and gives off 1 cation of monoclinic HfO2. By our own mark, a doped film keeps its phase if the bonds of the half of its cations that lie furthest from the dopants are, as vectors, within 0.16 Å of the undoped film's on average.", "known_errors": ["r²SCAN+rVV10's segregation energies, against 4 estimated from annealed surfaces (Y in ZrO2 and Al2O3, Ca in MgO and Mg in Al2O3): 143% off on average (our mark is 50%), and 3 are too large in size; 4 of 4 have the right sign. This missed our marks. Their trends across dopants, and the solution energies, are unchecked.", "The crystals' ionisation energies in HSE06, one-shot or self-consistent, against 9 from photoemission on oxides and GaN: 7% off on average (our mark is 10%), and 3 are too large in size; the changes between them are 71% off (mark 50%), and 24 of 27 go the right way. This missed our marks.", "A search with twice the effort, from another seed, found a lower form, by over 0.05 eV a cell, in 3 of 35 of the dopants' depths that keep their phase. The largest gain was 1.05 eV a cell, or 70% of their mean solution energy.", "With hydrogen on the faces, the levels depend on which of several nearly tied arrangements is lowest. In 33 of our first 94 watered films with several forms, those within 0.1 eV of each other differed by over 0.5 eV in the vacuum's step, and by up to 1.9 eV, or 30% of an ionisation energy.", "In PBEsol, Quantum ESPRESSO's energies for each area differ from VASP's by 1.1% on average, in 82 of our bare films.", "On average over the 348 of our bare HfO2 films that had both, one-shot HSE06 differs from self-consistent HSE06 by 0.3% in the energy for each area, +0.05 eV (+0.6%) in the ionisation energy and +0.13 eV (+2.5%) in the gap.", "Another code, our DFT code, with its own PAW files, puts the polar, antipolar and tetragonal crystals' r²SCAN+rVV10 energies over the monoclinic's within 2.1 meV per cation of VASP's, and within 3.5%.", "A dopant's own empty level may be further off. One-shot gaps are wider than self-consistent ones by 10% in TiO2, 32% in CeO2, and within 5% of them in our other compounds that had both.", "A doped film often has several nearly tied forms, and which is lowest can change the vacuum's step by 1 eV, or as much as its whole size."], "thickness_at_the_crystal's_density_nm": 1.76, "the_polarisation's_positive_face": "bottom", "segregation_energy_eV_per_Ti": {"about": "The film's energy with the dopants there, over that with them in its middle.", "in the top layer": {"r²SCAN+rVV10": -0.293, "r²SCAN": -0.29, "PBEsol": -0.267, "LDA": -0.236, "one-shot HSE06": -0.284, "methods_agree_on_the_sign": "yes"}, "in the bottom layer": {"r²SCAN+rVV10": -0.395, "r²SCAN": -0.382, "PBEsol": -0.354, "LDA": -0.35, "one-shot HSE06": -0.395, "methods_agree_on_the_sign": "yes"}}, "about_the_edges": "Against the vacuum beside each face. The film's own edges are its last filled and first empty levels, wherever in the film they lie.", "the_undoped_film's_own_edges_eV": {"r²SCAN+rVV10": {"top": {"ionisation_energy": 5.96, "electron_affinity": 1.56}, "bottom": {"ionisation_energy": 6.52, "electron_affinity": 2.12}, "gap": 4.4}, "one-shot HSE06": {"top": {"ionisation_energy": 6.73, "electron_affinity": 1.07}, "bottom": {"ionisation_energy": 7.29, "electron_affinity": 1.63}, "gap": 5.66}}, "about_the_sites": "Coordinations are Hoppe's effective ones, with their weighted bond lengths, and charges are Bader's.", "with_the_dopants": {"in the top layer": {"search": "PET-MAD relaxed 352 starts, of which 0 left the phase, and r²SCAN+rVV10 relaxed 3. Of PET-MAD's starts, 4 came from the forms that like dopants or hosts take. The others ended +0.17 and +0.23 eV from this one.", "r²SCAN+rVV10_change_in_the_bonds_far_from_them_A": 0.0, "that_change_in_each_layer_from_the_top_A": [0.1, 0.02, 0.01, 0.0, 0.0, 0.0], "solution_energy_eV_per_Ti": {"r²SCAN+rVV10": 0.104, "r²SCAN": 0.108, "PBEsol": 0.081, "LDA": 0.129, "one-shot HSE06": 0.177, "methods_agree_on_the_sign": "yes"}, "change_from_the_undoped_film_in_the_top's_vacuum_over_the_bottom's_eV": {"r²SCAN+rVV10": 0.11, "r²SCAN": 0.11, "PBEsol": 0.1, "LDA": 0.1}, "the_film's_own_edges_eV": {"r²SCAN+rVV10": {"top": {"ionisation_energy": 6.07, "electron_affinity": 3.16}, "bottom": {"ionisation_energy": 6.52, "electron_affinity": 3.6}, "gap": 2.91}, "one-shot HSE06": {"top": {"ionisation_energy": 6.84, "electron_affinity": 2.17}, "bottom": {"ionisation_energy": 7.29, "electron_affinity": 2.61}, "gap": 4.67}}, "r²SCAN+rVV10_sites": [{"what": "Ti", "depth_under_the_top_layer_A": 0.11, "coordination": 5.3, "bond_A": 1.976, "bader_charge_e": 2.31}]}, "in the middle": {"search": "PET-MAD relaxed 176 starts, of which 0 left the phase, and r²SCAN+rVV10 relaxed 2. Of PET-MAD's starts, 2 came from the forms that like dopants or hosts take. The others ended +0.03 eV from this one.", "r²SCAN+rVV10_change_in_the_bonds_far_from_them_A": 0.01, "that_change_in_each_layer_from_the_top_A": [0.01, 0.03, 0.07, 0.03, 0.01, 0.0], "solution_energy_eV_per_Ti": {"r²SCAN+rVV10": 0.396, "r²SCAN": 0.398, "PBEsol": 0.348, "LDA": 0.365, "one-shot HSE06": 0.461, "methods_agree_on_the_sign": "yes"}, "change_from_the_undoped_film_in_the_top's_vacuum_over_the_bottom's_eV": {"r²SCAN+rVV10": 0.06, "r²SCAN": 0.06, "PBEsol": 0.07, "LDA": 0.06}, "the_film's_own_edges_eV": {"r²SCAN+rVV10": {"top": {"ionisation_energy": 6.02, "electron_affinity": 3.12}, "bottom": {"ionisation_energy": 6.52, "electron_affinity": 3.62}, "gap": 2.9}, "one-shot HSE06": {"top": {"ionisation_energy": 6.79, "electron_affinity": 2.14}, "bottom": {"ionisation_energy": 7.29, "electron_affinity": 2.64}, "gap": 4.65}}, "r²SCAN+rVV10_sites": [{"what": "Ti", "depth_under_the_top_layer_A": 5.68, "coordination": 6.1, "bond_A": 2.026, "bader_charge_e": 2.35}]}, "in the bottom layer": {"search": "PET-MAD relaxed 352 starts, of which 0 left the phase, and r²SCAN+rVV10 relaxed 3. Of PET-MAD's starts, 4 came from the forms that like dopants or hosts take. The others ended +0.08 and +0.09 eV from this one.", "r²SCAN+rVV10_change_in_the_bonds_far_from_them_A": 0.0, "that_change_in_each_layer_from_the_top_A": [0.0, 0.0, 0.0, 0.01, 0.02, 0.1], "solution_energy_eV_per_Ti": {"r²SCAN+rVV10": 0.002, "r²SCAN": 0.016, "PBEsol": -0.005, "LDA": 0.015, "one-shot HSE06": 0.065, "methods_agree_on_the_sign": "too close to tell"}, "change_from_the_undoped_film_in_the_top's_vacuum_over_the_bottom's_eV": {"r²SCAN+rVV10": -0.02, "r²SCAN": -0.02, "PBEsol": -0.03, "LDA": -0.02}, "the_film's_own_edges_eV": {"r²SCAN+rVV10": {"top": {"ionisation_energy": 6.01, "electron_affinity": 2.8}, "bottom": {"ionisation_energy": 6.59, "electron_affinity": 3.38}, "gap": 3.21}, "one-shot HSE06": {"top": {"ionisation_energy": 6.75, "electron_affinity": 1.79}, "bottom": {"ionisation_energy": 7.33, "electron_affinity": 2.37}, "gap": 4.96}}, "r²SCAN+rVV10_sites": [{"what": "Ti", "depth_under_the_top_layer_A": 14.55, "coordination": 4.5, "bond_A": 1.932, "bader_charge_e": 2.27}]}}, "r²SCAN+rVV10_structure_with_the_dopants_in_the_bottom_layer": {"cell_A": [[7.108, 0.0, 0.0], [3.538, 6.319, 0.0], [0.0, 0.0, 32.6]], "fractional_positions": {"H": "0.6387 0.6106 0.7860; 0.3642 0.8466 0.2140", "O": "0.5913 0.5640 0.7626; 0.0819 0.2707 0.7517; 0.6558 0.1647 0.7448; 0.1375 0.6406 0.7431; 0.4884 0.9436 0.7306; 0.0153 0.9908 0.7058; 0.4777 0.4859 0.6956; 0.8516 0.5756 0.6944; 0.2758 0.2548 0.6706; 0.7431 0.9550 0.6609; 0.3349 0.8478 0.6577; 0.8184 0.2983 0.6536; 0.1480 0.6427 0.6385; 0.6755 0.6684 0.6157; 0.1403 0.1647 0.6061; 0.5205 0.2562 0.6036; 0.9289 0.9391 0.5797; 0.3962 0.6472 0.5719; 0.9957 0.5308 0.5682; 0.4782 0.9839 0.5630; 0.8073 0.3264 0.5485; 0.3363 0.3519 0.5256; 0.7990 0.8450 0.5155; 0.1755 0.9439 0.5137; 0.5869 0.6216 0.4901; 0.0541 0.3342 0.4818; 0.6567 0.2134 0.4779; 0.1379 0.6677 0.4730; 0.4660 0.0115 0.4588; 0.9958 0.0370 0.4356; 0.4593 0.5274 0.4257; 0.8287 0.6303 0.4229; 0.2431 0.3051 0.3998; 0.7118 0.0201 0.3920; 0.3197 0.8973 0.3887; 0.7993 0.3516 0.3823; 0.1216 0.6960 0.3718; 0.6554 0.7214 0.3434; 0.1155 0.2155 0.3342; 0.4887 0.3151 0.3333; 0.8929 0.9922 0.3115; 0.3391 0.7305 0.3079; 0.9848 0.5770 0.2969; 0.4485 0.0412 0.2934; 0.7463 0.4069 0.2750; 0.3097 0.3908 0.2524; 0.0979 0.0727 0.2500; 0.7825 0.8944 0.2453; 0.4206 0.7224 0.2312", "Hf": "0.3263 0.3011 0.7287; 0.3312 0.7752 0.7214; 0.8181 0.3213 0.7211; 0.8167 0.8520 0.7198; 0.0101 0.9798 0.6369; 0.9941 0.4691 0.6356; 0.4894 0.5191 0.6317; 0.4752 0.0110 0.6278; 0.6700 0.6601 0.5474; 0.6581 0.1490 0.5437; 0.1460 0.2075 0.5415; 0.1355 0.6939 0.5383; 0.3292 0.3443 0.4572; 0.3175 0.8334 0.4543; 0.8075 0.8892 0.4513; 0.7953 0.3781 0.4478; 0.9912 0.0256 0.3672; 0.9753 0.5206 0.3631; 0.4649 0.5746 0.3620; 0.4541 0.0630 0.3587; 0.6430 0.7212 0.2768; 0.6287 0.2008 0.2747; 0.1193 0.7653 0.2669", "Ti": "0.1412 0.2618 0.2766"}}, "run_times": ["a crystal's r²SCAN+rVV10 relaxation in VASP, with steps from PET-MAD, 2 runs (6 to 12 atoms): 218 to 430 s each on 8 vCPUs (AMD EPYC).", "a search of the faces with the learned potential PET-MAD, 4 runs (72 to 75 atoms): 297 to 777 s each on 16 vCPUs (AMD EPYC, Intel Xeon).", "a film's r²SCAN+rVV10 relaxation in VASP, with steps from PET-MAD, 14 runs (75 atoms): 560 to 2,274 s each on 16 vCPUs (AMD EPYC, Intel Xeon).", "a search of the dopants' sites with the learned potential PET-MAD, 10 runs (75 atoms): 132 to 311 s each on 32 vCPUs (AMD EPYC, Intel Xeon).", "a search of the dopants' sites with the learned potential PET-MAD, 3 runs (75 atoms): 70 to 79 s each on 8 vCPUs (Intel Xeon).", "a film's single points in VASP, in r²SCAN+rVV10, r²SCAN, PBEsol and the LDA, with Bader's charges by critic2, 4 runs (75 atoms): 1,447 to 2,233 s each on 16 vCPUs (AMD EPYC, Intel Xeon).", "a film's one-shot HSE06 single point in VASP, after one in r²SCAN+rVV10, 4 runs (75 atoms): 1,016 to 1,774 s each on 32 vCPUs (AMD EPYC, Intel Xeon).", "a crystal's single points in VASP, in r²SCAN+rVV10, r²SCAN, PBEsol and the LDA, with Bader's charges by critic2, 2 runs (6 to 12 atoms): 170 to 207 s each on 8 vCPUs (AMD EPYC).", "a crystal's one-shot HSE06 single point in VASP, after one in r²SCAN+rVV10, 3 runs (6 to 12 atoms): 135 to 206 s each on 8 vCPUs (AMD EPYC).", "a crystal's r²SCAN+rVV10 relaxation in VASP, with steps from PET-MAD (12 atoms): 473 s on 16 vCPUs (AMD EPYC).", "a crystal's single points in VASP, in r²SCAN+rVV10, r²SCAN, PBEsol and the LDA, with Bader's charges by critic2 (12 atoms): 176 s on 16 vCPUs (AMD EPYC)."]}